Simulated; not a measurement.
{"formula": "C8H4N8", "space_group": "P2_1", "property": "refractive index and optical absorption", "method": {"name": "r²SCAN+rVV10 by independent particles, moved to HSE06's gap, without excitons, local fields, phonons or spin–orbit coupling", "program": "dft", "known_error": "In our tests on three crystals of molecules or rare-gas atoms the refractive index was 6 to 9% too high, partly because their relaxed cells are denser than the measured ones."}, "notes": ["Local fields, which are strong in a molecule or a molecular ion, would lower the index most along its bonds, and can halve the birefringence.", "The onsets rest on HSE06's gap, which is too narrow in such crystals, and leave out excitons, which lower a real edge and so take back much of that error, or reverse it. In our two tests, that gap lay 0.3 and 0.4 eV above the measured edge of absorption.", "Coordinates of k are in the reciprocal axes of the conventional cell.", "The remaining notes are on the crystal's structure and ground state.", "In a crystal of molecules, the gap in r²SCAN+rVV10 was typically 35 to 45% narrower than by G₀W₀ in our tests."], "structure": {"cell": {"a": 7.46, "b": 5.052, "c": 11.738, "beta": 104.55}, "sites": [["C", "2a", 0.0247, -0.0008, 0.2511], ["C", "2a", 0.0308, 0.8589, 0.6281], ["C", "2a", 0.0366, 0.3047, 0.8407], ["C", "2a", 0.097, 0.6803, 0.7181], ["C", "2a", 0.1565, 0.3576, 0.4334], ["C", "2a", 0.2135, 1, 0.313], ["C", "2a", 0.2786, 0.1792, 0.4046], ["C", "2a", 0.3262, 0.8048, 0.2776], ["H", "2a", 0.1259, 0.9998, 0.6054], ["H", "2a", 0.2064, 0.494, 0.5057], ["H", "2a", 0.2422, 0.6803, 0.764], ["H", "2a", 0.4229, 0.1756, 0.4527], ["N", "2a", 0.068, 0.6249, 0.1277], ["N", "2a", 0.2236, 0.311, 0.8966], ["N", "2a", 0.2452, 0.6339, 0.1907], ["N", "2a", 0.2859, 0.1187, 0.9591], ["N", "2a", 0.3638, 0.9572, 0.0167], ["N", "2a", 0.373, 0.463, 0.1732], ["N", "2a", 0.4739, 0.0304, 0.7519], ["N", "2a", 0.5037, 0.7403, 0.314]], "relaxed_in": "r²SCAN+rVV10", "starting_structure": "a measured one from the Crystallography Open Database"}, "values": {"refractive_index_at_long_wavelengths": 1.92, "electronic_permittivity": 3.68, "refractive_index_at_589_nm": 2.0, "refractive_index_at_589_nm_by_polarisation": {"at 16° from c": 1.8, "along b": 2.0, "at 30° from a": 2.19}, "birefringence_at_long_wavelengths": 0.339, "birefringence_at_589_nm": 0.389, "abbe_number": 15, "onset_of_direct_absorption_at_1_per_μm_eV": 3.92, "onset_above_band_gap_eV": 0.01, "onset_of_direct_absorption_at_10_per_μm_eV": 3.94, "direct_absorption_at_589_nm_per_μm": 0, "efficiency_of_an_ideal_solar_cell_0.5_μm_thick_by_direct_absorption_percent": 0.1}, "ground_state": {"method": "r²SCAN+rVV10", "program": "dft", "energy_above_hull_meV_per_atom": 402, "magnetic_order": "none"}, "notes_on_the_results": {"notes": ["Every transition is moved up by 0.76 eV, which makes the least direct gap 3.92 eV, as in HSE06. That is also its band gap, to within 0.02 eV.", "The transition across r²SCAN+rVV10's least direct gap, at a point near k = (0.5, 0.43, −0.04), is weak: its Kane energy 2|p|²/m is 0.96 eV, as a mean over polarisations. The first transition at that point whose mean Kane energy is 1 eV or more lies 0.07 eV higher. But absorption is strong just above that gap, so the transition across the least direct gap doesn't describe the edge.", "Some polarisation reaches 1 per μm at 3.92 eV, and at 4.07 eV all of them do, a spread of 0.15 eV. The first polarisation lies perpendicular to the bc plane and the last along c, 90° apart.", "Up to 11 eV, the mean ε₂, smoothed by 0.1 eV, has 6 peaks, of which the lowest in energy and the most prominent are 3.4 at 4.2 eV, 6.9 at 5.2 eV, 2.5 at 6.2 eV and 3.2 at 7.2 eV."]}, "run_times": {"this_property": ["HSE06 single point with band energies (40 atoms, 12 k-points, bands at 9 k-points): 30 s on 16 vCPUs (AMD EPYC).", "r²SCAN+rVV10 single point with independent-particle optics (40 atoms, 36 k-points, 18-point k-mesh for the optics, 177 bands, k·p interpolation between the k-points): 25 s on 16 vCPUs (AMD EPYC).", "r²SCAN+rVV10 single point with independent-particle optics (40 atoms, 36 k-points, 1 k-point for the optics, 58 empty bands): 31 s on 16 vCPUs (AMD EPYC).", "Together these used 23 vCPU-minutes."]}}